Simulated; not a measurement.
{"material": "amorphous H₅₀Si₅₀ at 1.691 g/cm³", "family": "covalent amorphous films", "design": {"base": "Si", "second": "H", "second_percent": 50, "third": null, "third_percent": 0, "fourth": null, "fourth_percent": 0, "packing": 84}, "nominal_atomic_percent": {"H": 50.0, "Si": 50.0}, "method": "One cell of this glass, which learned potentials quenched from the melt and DFT then relaxed. One cell's values scatter about the glass's. Springs hindered gas molecules from forming while it was hot, and where there is Si they also hinder any O from bonding to C or H. The density is an input. So fast a quench leaves far more dangling bonds than a real film has, and the composition may really crystallise or unmix. VASP then calculated the cells in r²SCAN+rVV10 at one k-point, without spin. A cell counts as relaxed if no force is over 0.15 eV/Å. A learned potential proposes how the ions follow a strain or a field, and directions in which it slides are pinned. That can leave one cell's modulus a fifth too high. The moduli are Voigt's averages, an upper bound. Neighbours are counted within 0.4 Å of the sum of their covalent radii but not across four-membered rings, and their means are over the atoms other than hydrogen. The mean bond length averages each kind of bond's median, and leaves out bonds to hydrogen. The formation energy is from the elements' crystals and molecules, whose runs had their own cutoff and k-meshes, with no correction. The electrons' responses are plain r²SCAN's. The spectrum is of independent electrons on a finer mesh, with the empty bands raised by HSE06's shift. The index is at 633 nm, from ε∞ in a finite field, with that spectrum's dispersion. A defect's absorption can pull a cell's index below √ε∞.", "check_against_measurements": {"summary": "Against measurements on deposited films, at their measured densities, this method's mean error, and its root-mean-square error in a change, were: Young's modulus 15% high and 31% (9 cases, and 4 with no value); index 31% high and 76% (10 cases, and 7 with no value); dielectric constant κ 4% low and 23% (13 cases, and 1 with no value). Over amorphous materials of all sorts, they were 1% high and 2% for 50 bond lengths, and 1% high and 13% for 53 coordination numbers. The index did no better than predicting no change. No formation energy or thermal conductivity was compared.", "properties": {"Young's modulus": {"bar": "missed, with an error in a change of 31%, against a bar of 22% and 143% for predicting no change", "least_change_taken_as_resolved": "37%"}, "dielectric constant κ": {"bar": "missed, with an error in a change of 23%, against a bar of 15% and 40% for predicting no change", "least_change_taken_as_resolved": "27%"}, "mean bond length": {"bar": "missed, with an error in a change of 2.7% among films, against a bar of 2% and 22% for predicting no change", "least_change_taken_as_resolved": "4%"}, "mean coordination number": {"bar": "missed, with an error in a change of 13% (15% among films), against a bar of 10% and 69% for predicting no change", "least_change_taken_as_resolved": "17%"}}, "failed": {"refractive index": "an error in a change of 76%, against a bar of 3.5% and 18% for predicting no change"}}, "atoms_in_the_cell": {"H": 76, "Si": 76}, "density_g_per_cm3": 1.691, "youngs_modulus_gpa": 34.703, "mean_coordination": 3.987, "mean_bond_length_angstrom": 2.332, "formation_energy_ev_per_atom": 0.145, "pressure_gpa": 1.744, "static_dielectric_constant": 7.83, "refractive_index": 2.751, "bulk_modulus_gpa": 28.177, "shear_modulus_gpa": 13.402, "electronic_dielectric_constant": 6.563, "hse06_gap_between_levels_at_gamma_ev": 1.083, "failures": [], "structure_from_the_learned_potential": {"cubic_cell_side_angstrom": 12.949, "positions_angstrom": {"H": [[6.228, 0.74, 7.81], [0.403, 1.67, 0.846], [9.398, 0.637, 7.394], [3.06, 11.182, 1.818], [1.599, 5.123, 9.469], [0.067, 7.95, 11.836], [2.72, 6.26, 2.953], [10.03, 5.622, 10.898], [1.763, 8.233, 5.648], [2.089, 9.874, 8.779], [10.468, 11.985, 12.367], [5.16, 3.716, 8.686], [6.019, 12.689, 5.985], [5.808, 6.91, 10.932], [4.359, 9.637, 9.147], [7.52, 1.164, 5.587], [0.034, 1.155, 4.585], [9.62, 2.883, 6.14], [10.46, 6.909, 6.786], [6.833, 0.847, 0.375], [4.493, 7.033, 8.868], [0.816, 11.368, 10.031], [7.039, 0.962, 3.242], [12.108, 10.031, 12.925], [8.787, 1.299, 10.769], [8.56, 12.21, 10.014], [11.975, 9.391, 7.758], [11.869, 1.448, 8.466], [9.688, 3.146, 9.617], [3.44, 6.814, 12.936], [1.816, 12.787, 1.285], [1.173, 6.133, 0.498], [5.057, 2.931, 4.071], [8.813, 8.791, 6.802], [5.009, 4.066, 6.548], [0.768, 3.816, 0.22], [0.607, 4.763, 2.37], [3.434, 5.924, 10.777], [0.217, 11.766, 7.31], [6.69, 11.072, 7.649], [1.369, 4.484, 6.501], [4.086, 1.342, 5.575], [3.695, 12.314, 12.898], [9.084, 11.28, 7.955], [12.436, 5.393, 11.89], [4.37, 0.055, 2.597], [10.546, 12.707, 9.285], [4.623, 1.213, 0.159], [11.801, 7.2, 8.724], [4.626, 7.341, 1.749], [11.966, 2.809, 12.04], [3.686, 5.262, 0.733], [6.624, 10.894, 10.182], [1.277, 11.128, 4.801], [8.954, 5.611, 8.102], [0.467, 11.796, 12.338], [0.377, 12.572, 3.01], [7.227, 2.904, 1.166], [9.813, 9.088, 8.64], [0.828, 0.78, 10.223], [6.812, 7.47, 2.641], [7.18, 4.83, 3.358], [2.791, 5.789, 7.728], [6.125, 7.415, 7.7], [11.745, 4.335, 9.691], [2.309, 9.174, 3.085], [7.255, 5.247, 10.612], [9.711, 5.955, 4.112], [9.183, 12.301, 5.391], [0.173, 5.272, 8.033], [11.364, 8.732, 10.453], [7.203, 3.844, 7.557], [10.503, 1.555, 0.452], [10.343, 10.842, 10.232], [6.18, 8.632, 9.347], [2.479, 3.305, 7.508]], "Si": [[1.309, 8.68, 11.456], [7.274, 10.177, 4.627], [5.356, 2.906, 9.913], [3.199, 5.547, 4.179], [3.504, 2.188, 0.074], [12.702, 9.955, 1.329], [6.661, 4.115, 0.501], [9.078, 2.749, 10.912], [2.342, 4.921, 10.731], [8.111, 8.233, 5.611], [11.778, 1.048, 5.458], [10.628, 2.852, 12.681], [4.857, 9.597, 12.2], [6.114, 11.247, 6.294], [7.522, 3.961, 4.517], [3.571, 11.488, 11.683], [0.33, 3.943, 3.582], [6.418, 10.487, 0.761], [2.01, 2.28, 3.487], [1.286, 11.005, 11.392], [11.483, 10.491, 4.754], [3.502, 10.687, 8.549], [3.882, 10.567, 6.337], [1.745, 8.806, 1.754], [12.647, 7.78, 2.148], [7.859, 1.694, 4.247], [8.519, 8.508, 11.462], [6.267, 8.315, 10.787], [1.733, 2.019, 7.436], [9.131, 7.659, 1.879], [11.907, 4.458, 8.221], [1.748, 1.308, 1.36], [3.377, 8.353, 6.099], [1.178, 5.276, 5.281], [0.312, 7.355, 5.83], [10.971, 3.594, 3.468], [9.672, 4.171, 5.356], [11.031, 6.695, 0.89], [2.099, 1.209, 9.577], [8.373, 5.656, 0.911], [12.229, 11.589, 2.837], [10.102, 9.401, 10.056], [9.547, 6.505, 12.008], [9.389, 11.775, 0.429], [6.47, 6.793, 6.402], [3.225, 2.8, 10.82], [10.139, 12.493, 2.481], [4.428, 4.035, 1.116], [6.432, 4.475, 6.461], [12.681, 8.101, 7.954], [3.25, 7.151, 8.091], [3.797, 12.62, 9.695], [9.3, 11.277, 4.306], [9.656, 7.441, 4.105], [3.08, 8.241, 12.887], [11.891, 11.92, 6.538], [1.639, 8.337, 9.207], [5.417, 7.95, 2.843], [7.058, 3.879, 11.166], [5.823, 0.734, 9.238], [10.352, 4.508, 1.402], [10.078, 12.374, 7.923], [2.614, 1.112, 5.455], [8.553, 9.545, 0.595], [11.832, 8.234, 4.292], [10.124, 5.524, 7.186], [4.751, 7.075, 4.851], [12.36, 2.323, 7.359], [3.944, 3.565, 3.317], [2.59, 11.813, 4.919], [0.824, 5.104, 12.452], [7.249, 12.472, 12.793], [7.163, 12.255, 10.477], [5.692, 10.229, 2.918], [10.147, 1.457, 3.782], [3.86, 11.654, 2.972]]}}, "structure_relaxed_by_dft": {"cubic_cell_side_angstrom": 12.949, "positions_angstrom": {"H": [[6.243, 0.709, 7.798], [0.423, 1.623, 0.805], [9.464, 0.73, 7.392], [3.155, 11.204, 1.816], [1.798, 5.085, 9.397], [0.112, 7.934, 11.699], [2.691, 6.374, 2.966], [10.052, 5.652, 10.851], [1.95, 8.439, 5.352], [1.992, 9.954, 8.623], [10.519, 12.054, 12.431], [5.079, 3.648, 8.65], [6.042, 12.695, 5.961], [5.817, 6.925, 10.976], [4.276, 9.538, 9.156], [7.568, 1.21, 5.7], [0.092, 1.164, 4.582], [9.607, 2.892, 6.135], [9.784, 6.844, 7.548], [6.838, 0.887, 0.345], [4.432, 7.014, 8.706], [0.855, 11.378, 9.959], [7.084, 0.898, 3.349], [12.126, 10.016, 12.942], [8.602, 1.286, 11.101], [8.603, 12.337, 9.993], [11.934, 9.331, 7.634], [11.933, 1.428, 8.447], [9.668, 2.851, 9.666], [3.516, 6.817, 12.851], [1.871, 12.752, 1.312], [1.185, 6.152, 0.425], [5.07, 3.01, 3.971], [8.866, 8.818, 6.78], [4.911, 4.146, 6.457], [0.812, 3.8, 0.147], [0.6, 4.767, 2.318], [3.591, 5.84, 10.815], [0.263, 11.829, 7.328], [6.734, 11.081, 7.654], [1.386, 4.313, 6.373], [4.124, 1.399, 5.554], [3.684, 12.347, 12.887], [9.075, 11.366, 7.919], [12.491, 5.37, 11.77], [4.486, 0.085, 2.643], [10.574, 12.733, 9.286], [4.69, 1.228, 0.221], [11.816, 7.353, 9.007], [4.644, 7.382, 1.711], [11.938, 2.76, 12.116], [3.547, 5.258, 0.647], [6.738, 10.88, 10.173], [1.319, 11.169, 4.791], [8.823, 4.816, 8.246], [0.447, 11.799, 12.269], [0.406, 12.585, 3.019], [7.136, 2.946, 1.098], [9.898, 9.264, 8.68], [0.834, 0.75, 10.191], [6.861, 7.475, 2.566], [7.184, 4.817, 3.342], [2.673, 5.831, 7.555], [6.103, 7.499, 7.645], [11.791, 4.047, 9.781], [2.377, 9.166, 3.01], [7.246, 5.269, 10.501], [9.725, 5.98, 4.092], [9.222, 12.308, 5.451], [0.145, 5.284, 8.25], [11.413, 8.993, 10.565], [7.067, 3.707, 7.515], [10.412, 1.561, 0.544], [10.19, 11.002, 10.35], [6.178, 8.645, 9.336], [2.555, 3.331, 7.559]], "Si": [[1.362, 8.671, 11.346], [7.338, 10.169, 4.63], [5.343, 2.871, 9.89], [3.163, 5.641, 4.187], [3.538, 2.165, 0.101], [12.731, 9.957, 1.343], [6.607, 4.188, 0.445], [9.031, 2.71, 11.004], [2.448, 4.893, 10.713], [8.159, 8.212, 5.607], [11.839, 1.062, 5.461], [10.597, 2.849, 12.756], [4.868, 9.623, 12.198], [6.159, 11.254, 6.29], [7.527, 3.976, 4.524], [3.566, 11.503, 11.676], [0.342, 3.982, 3.565], [6.434, 10.512, 0.755], [1.998, 2.312, 3.458], [1.279, 10.997, 11.337], [11.561, 10.452, 4.781], [3.493, 10.626, 8.513], [3.934, 10.577, 6.298], [1.761, 8.769, 1.709], [12.649, 7.795, 2.191], [7.884, 1.697, 4.332], [8.533, 8.516, 11.438], [6.274, 8.333, 10.784], [1.764, 2.073, 7.42], [9.104, 7.67, 1.841], [11.883, 4.428, 8.336], [1.763, 1.279, 1.358], [3.325, 8.403, 5.938], [1.141, 5.307, 5.308], [12.404, 6.666, 6.044], [10.965, 3.652, 3.52], [9.663, 4.232, 5.421], [11.048, 6.713, 0.899], [2.1, 1.174, 9.533], [8.381, 5.663, 0.867], [12.264, 11.591, 2.862], [10.109, 9.549, 10.116], [9.608, 6.522, 11.989], [9.42, 11.802, 0.462], [6.504, 6.783, 6.407], [3.233, 2.728, 10.834], [10.166, 12.511, 2.534], [4.369, 4.101, 1.081], [6.369, 4.464, 6.447], [12.57, 8.009, 7.895], [3.189, 7.171, 7.922], [3.798, 12.584, 9.666], [9.373, 11.282, 4.367], [9.68, 7.473, 4.048], [3.098, 8.231, 12.839], [11.934, 11.935, 6.547], [1.603, 8.377, 9.054], [5.467, 7.944, 2.813], [7.037, 3.925, 11.11], [5.834, 0.697, 9.227], [10.351, 4.54, 1.435], [10.102, 12.434, 7.913], [2.645, 1.174, 5.432], [8.57, 9.572, 0.574], [11.88, 8.154, 4.38], [9.964, 5.375, 7.435], [4.813, 7.093, 4.836], [12.386, 2.352, 7.36], [3.906, 3.648, 3.296], [2.628, 11.865, 4.922], [0.864, 5.098, 12.384], [7.277, 12.502, 12.807], [7.214, 12.265, 10.483], [5.746, 10.23, 2.926], [10.172, 1.486, 3.837], [3.931, 11.686, 2.987]]}}, "run_times": ["melt and quenches on learned NEPs in LAMMPS, and an anneal on PET-MAD-S 1.6, 6 runs (152 atoms): 5,994 to 6,077 s each on 4 vCPUs (AMD EPYC).", "r²SCAN+rVV10 relaxation in VASP, 6 runs (152 atoms): 494 to 1,990 s each on 16 vCPUs (AMD EPYC).", "r²SCAN response to a field in VASP, 4 runs (152 atoms): 838 to 1,658 s each on 16 vCPUs (AMD EPYC).", "r²SCAN+rVV10 force constants in VASP, 4 runs (152 atoms): 364 to 670 s each on 16 vCPUs (AMD EPYC, Intel Xeon).", "r²SCAN+rVV10 elastic constants in VASP, 6 runs (152 atoms): 925 to 1,185 s each on 16 vCPUs (AMD EPYC).", "HSE06 levels in VASP, 4 runs (152 atoms): 97 to 198 s each on 16 vCPUs (AMD EPYC).", "r²SCAN optical spectrum in VASP, 4 runs (152 atoms): 312 to 417 s each on 16 vCPUs (AMD EPYC)."]}